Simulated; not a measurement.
{"formula": "Sr2ErMoO6", "space_group": "P2_1/c", "property": "refractive index and optical absorption", "method": {"name": "r²SCAN+U by independent particles, moved to HSE06's gap, without excitons, local fields, phonons or spin–orbit coupling", "program": "our DFT code", "known_error": "We have no test on magnets or with 4f electrons held in the core, and in our tests on 54 other crystals with direct gaps over 1.2 eV, it missed the refractive index measured below the gap by 3% on average."}, "notes": ["In a magnet one shift for all transitions is crude, and those within an ion's own shell, which colour many such crystals, are missing. The 4f electrons of Er are held in the core, so every transition from or to them is missing, and the real crystal can absorb light below these onsets.", "The onsets share the error of HSE06's gap. In our one test on a magnet of a 4d or 5d metal HSE06's gap was about 2 eV wider than the measured one, and in 44 magnetic insulators of 3d metals it missed by 0.7 eV on average.", "Coordinates of k are in the reciprocal axes of the conventional cell.", "The remaining notes are on the crystal's structure and ground state.", "Er is calculated as trivalent, with its 4f electrons held in the core, so their moment and levels are left out. Its PAW file is pslibrary's, regenerated with an added f projector that was set by agreement with VASP.", "The gap in r²SCAN+U may be too narrow, but a U on Mo or W can also open a gap in a crystal that is really a metal.", "r²SCAN+U can choose the wrong magnetic order, or give one to a crystal that really has none.", "A U can give moments to a compound with one d electron that really has none, as it does the metal SrVO₃, and VO₂, whose ions really pair."], "caution": "Some of these results are doubtful; see the notes after them.", "structure": {"cell": {"a": 5.75, "b": 5.797, "c": 10.004, "beta": 124.53}, "sites": [["Sr", "4e", 0.2561, 0.0351, 0.7522], ["Er", "2a", 0, 0, 0], ["Mo", "2d", 0.5, 0, 0.5], ["O", "4e", 0.1916, 0.018, 0.2622], ["O", "4e", 0.2623, 0.6907, 0.0329], ["O", "4e", 0.3426, 0.2191, 0.0389]], "relaxed_in": "r²SCAN+U (U = 2.7 eV on Mo)", "starting_structure": "a calculated one from the Materials Project"}, "values": {"refractive_index_at_long_wavelengths": 2.19, "electronic_permittivity": 4.8, "refractive_index_at_589_nm": 1.69, "refractive_index_at_589_nm_by_polarisation": {"nearly perpendicular to the ab plane": 1.36, "along b": 1.82, "at 4° from a": 1.9}, "birefringence_at_long_wavelengths": 0.038, "birefringence_at_589_nm": 0.539, "abbe_number": null, "onset_of_direct_absorption_at_1_per_μm_eV": 1.78, "onset_above_band_gap_eV": 0.56, "onset_of_direct_absorption_at_10_per_μm_eV": 1.88, "direct_absorption_at_589_nm_per_μm": 8.2, "efficiency_of_an_ideal_solar_cell_0.5_μm_thick_by_direct_absorption_percent": 11.7}, "ground_state": {"method": "r²SCAN+U", "program": "our DFT code", "energy_above_hull_meV_per_atom": 0, "magnetic_order_without_4f_moments": "ferromagnetic"}, "notes_on_the_results": {"notes": ["Every transition is moved up by 0.35 eV, which makes the least direct gap 1.36 eV, as in HSE06. The band gap in HSE06 is 1.22 eV, and without phonons nothing is absorbed between the two.", "The transition across r²SCAN+U's least direct gap, at a point near k = (0, 0, 0.4), is forbidden or nearly so: its Kane energy 2|p|²/m is under 0.01 eV. The first transition at that point whose mean Kane energy is 1 eV or more lies 2.25 eV higher.", "Direct absorption that is under 1 per μm, but can still matter in a thick piece, begins at the least direct gap of 1.36 eV.", "The polarisations' onsets lie close together: their spread, from where one reaches 1 per μm to where all do, is 0.05 eV.", "Up to 8 eV, the mean ε₂, smoothed, has peaks of 3.0 at 2.0 eV and 4.1 at 4.5 eV.", "Light of 589 nm lies above the direct gap, so the index there is the real part of a complex one, which we haven't tested and which can change fast with the wavelength. The mean index doesn't rise from 656 nm to 486, where it is 2.84 and 2.13, so it has no Abbe number.", "Sunlight (AM1.5G) offers 38.9 mA/cm² above the band gap of 1.22 eV, of which a film 500 nm thick on a mirror, with no reflection at its front, absorbs 14.1 by direct transitions. With only the radiative loss of a perfect absorber with that gap, a film's efficiency would be 11.7%.", "HSE06 can hold up moments and open a false gap in a compound of a 4d or 5d metal that is really a metal, as many ruthenates and molybdates are."]}, "run_times": {"this_property": ["Our DFT code, HSE06 single point with band energies, 2 runs (20 atoms, 24 k-points, bands at 5 k-points, spin-polarised): 4.8 to 5.3 min each on 16 vCPUs (AMD EPYC).", "Our DFT code, PBEsol+U single point, 2 runs (20 atoms, 8 k-points, spin-polarised): 17 to 19 s each on 4 vCPUs (AMD EPYC).", "Our DFT code, PBEsol+U search for the lowest filling of the orbitals (20 atoms, 8 k-points, spin-polarised, light settings): 2.5 min on 4 vCPUs (AMD EPYC).", "Our DFT code, r²SCAN+U single point with independent-particle optics, 2 runs (20 atoms, 192 k-points, spin-polarised): 73 s (1 k-point for the optics, 66 empty bands) and 20 min (100 empty bands) on 16 vCPUs (AMD EPYC).", "Together these used 8.6 vCPU-hours."]}}